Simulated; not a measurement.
{"formula": "NbVRh2", "space_group": "P4/mmm", "property": "electric field gradients and quadrupole couplings", "method": {"name": "r²SCAN", "program": "dft", "known_error": "In our tests on 74 crystals, none a known magnet or with a U, 83 quadrupole couplings lay typically 10% from the measured ones, but small ones can be far off, and in four salts with nearly degenerate d orbitals Fe's Mössbauer splittings were mostly 1.6 to 3 times too large."}, "notes": ["The gradients are for atoms at rest. Vzz is the tensor's principal value of largest size. A coupling is the size of eQVzz/h, for the isotope's tabulated quadrupole moment Q (Stone, IAEA, INDC(NDS)-0833, 2021).", "The remaining notes are on the crystal's structure and ground state.", "r²SCAN can give a metal moments that are too large, or that the real one lacks, and can choose the wrong order."], "caution": "Some of these results are doubtful; see the notes after them.", "structure": {"cell": {"a": 2.822, "c": 7.334}, "sites": [["Nb", "1a", 0, 0, 0], ["V", "1b", 0, 0, 0.5], ["Rh", "2h", 0.5, 0.5, 0.2741]], "relaxed_in": "r²SCAN", "starting_structure": "a calculated one from the Alexandria database"}, "values": {"sites": {"Nb": {"Vzz_1e21_V_per_m2": -3.04, "asymmetry": 0.08, "Vzz_axis": "along c", "isotope": "93Nb", "quadrupole_coupling_size_MHz": 23.5, "highest_NQR_line_MHz": 3.92}, "V": {"Vzz_1e21_V_per_m2": 1.78, "asymmetry": 0.23, "isotope": "51V", "quadrupole_coupling_size_MHz": 2.24, "highest_NQR_line_MHz": 0.478}, "Rh": {"Vzz_1e21_V_per_m2": 2.64, "asymmetry": 0.07}}}, "ground_state": {"method": "r²SCAN", "program": "dft", "energy_above_hull_meV_per_atom": 11, "magnetic_order": "antiferromagnetic"}, "notes_on_the_results": {"notes": ["At Nb, a coarser mesh of k-points changes the gradient by 7%.", "By Löwdin's projections, Nb's d orbitals hold 4.26 electrons, and dxy + dx²−y² − (dxz + dyz)/2 − dz² is +0.18, with z along the axis of Vzz. These counts move charge from anions to cations, so they compare only between sites with like neighbours, and to about 0.03 electron. A positive imbalance makes Vzz more positive, but uneven p orbitals, which aren't counted, often outweigh it.", "At V and Rh, a coarser mesh of k-points may change the gradient by up to a quarter, or by 0.04 × 10²¹ V/m² where it is small.", "The gradients are those of the magnetic state, whose order, uneven filling of the orbitals or slight distortion can give a site a gradient or an asymmetry that the structure's symmetry forbids. Where it makes a site's atoms differ, the largest is given. Vzz runs from +2.02 to +2.64 at Rh. An NQR line leaves out the hyperfine field of that order, which would split it.", "The remaining notes are on the crystal's structure and ground state.", "In its magnetic order, a distortion shifts atoms by up to 0.05 Å, which is averaged out in the structure that is given."]}, "run_times": {"this_property": ["r²SCAN single point with electric field gradients, 2 runs (16 atoms, spin-polarised): 34 s (390 k-points) and 66 s (768 k-points) on 16 vCPUs (AMD EPYC).", "r²SCAN single point (16 atoms, 864 k-points, spin-polarised): 89 s on 16 vCPUs (AMD EPYC).", "Together these used 50 vCPU-minutes."]}}